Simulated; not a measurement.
{"material": "amorphous SiO₂/largely crystalline HfO₂ with an oxide layer of 75% Ti and 25% Mg", "family": "dipole layers between amorphous silica and largely crystalline hafnia", "design": {"dopant": "Mg", "codopant": "Ti", "share": 75}, "added_cations_1e14_per_cm2": {"Mg": 1.81, "Ti": 5.44}, "method": "Learned potentials made this structure. NEP89 quenched the two films, and PET-MAD relaxed them, and then, with every mass set to 25 u, melted the middle of the stack at 5000 K, held it at 3200 K for 4.5 ps, cooled it to 1400 K in 9 ps and then to 100 K, and relaxed it. r²SCAN at 500 eV (PAW, Γ point, dipole correction) then relaxed it for up to 12 steps, towards 0.12 eV/Å. Atoms tagged 0 stayed where the potentials put them, and those tagged 2 moved as one body. The undoped stacks' and crystalline oxides' values were calculated beforehand in the DFT code, with the same PAW files. A threshold shift is the vacuum step of a blank, which is the same stack with a layer of HfO₂, less this stack's.", "check_against_measurements": "This method missed its check: for six elements, differences between mean shifts were 0.32 V off, where 0.25 was allowed and predicting no change gives 0.44. That supports a large change's direction, and not its size. The other quantities are unchecked. Measured with Ti alone, in other stacks: about +0.25 V for 1 nm of its oxide (Maeng et al., Applied Physics Letters 96, 082905, 2010).", "limits": "There is no silicon channel, gate metal or fixed charge, and the layer was put at the interface by hand. The potentials have no explicit long-range electrostatics. PET-MAD's energies favour large dipoles more than r²SCAN's do, so it probably exaggerates differences between layers. The slab's free faces can set its gap. The melt's height is fixed by an assumed volume for each oxide, which the added thickness mostly repeats.", "note": "This is one small glass. Its step scatters from glass to glass by 0.6 to 1.2 V, depending on the layer, so only the mean of many is a prediction. A state's shares are as the DFT code divides it among the atoms, and another division would give other shares.", "zero_of_the_shifts": "The blank only adds HfO₂ to HfO₂, which should shift nothing, yet its vacuum step lies 0.26 ± 0.05 V from that of the stack with no layer, for an unknown cause. So the zero of these shifts is unsure by about that much, and those from the blank were mostly more negative than the measured ones. This layer's mean shift is negative from the blank and positive from the stack with no layer, so the calculation doesn't show which way it moves a threshold.", "threshold_shift_of_all_cells_V": {"mean": -0.209, "standard_error": 0.064, "cells": 125, "mean_from_the_stack_with_no_layer": 0.057}, "r2SCAN": {"vacuum_step_hafnia_less_silica_eV": -2.064, "slab_gap_eV": 2.256, "highest_filled_state_shares": {"Si": 0.03, "O": 0.94, "Hf": 0.0, "Ti": 0.01, "Mg": 0.01}, "lowest_empty_state_shares": {"Si": 0.0, "O": 0.23, "Hf": 0.06, "Ti": 0.71, "Mg": 0.0}, "threshold_shift_V": 0.285, "largest_force_left_eV_per_angstrom": 0.087, "dopants": {"Mg": {"effective_coordination_number": 4.36, "oxygen_bond_angstrom": 2.032, "share_of_its_oxygens_on_Si": 0.5, "share_of_its_oxygens_on_Hf": 0.38}, "Ti": {"effective_coordination_number": 4.33, "oxygen_bond_angstrom": 1.878, "share_of_its_oxygens_on_Si": 0.31, "share_of_its_oxygens_on_Hf": 0.65}}, "Si_O_Si_bridges": 42, "oxygens_on_one_Si": 12, "O_O_bonds": 0}, "structure_from_the_learned_potentials": {"cell_angstrom": [10.5, 10.5, 29.0], "elements": "Si O O Si O O O O O O O O O O Si O O O O Si O Si O Si O O O Si O O Si O Si Si O O O O O Si O O Si Si Si Si Si O O O O O O Si Si O O O Si Si Si Si O O O O O O Si Si O O O O O Hf O O Hf Hf O O O Hf Hf O Hf O Hf O O Hf O O O O O O O O O O Hf Hf O Hf O Hf Hf Hf O O Hf O O O O O O O O Hf O O O O O O Hf O O Hf O Hf Hf O Hf O Hf Hf Hf O O O O O O O O O Ti Ti Ti O Ti O O Ti O Mg O O Ti O O Mg", "tags": "0110000011001011011111110101001001100110111010111110011011000011000001101222211212122212221112222212212111211111211122111211212112221111222121221111111111111111111111", "positions_angstrom": [[5.218, 5.362, 8.157], [0.01, 6.642, 11.348], [7.829, 3.772, 9.126], [4.324, 3.213, 6.268], [1.137, 1.319, 6.084], [6.629, 0.207, 6.287], [0.399, 10.289, 8.238], [4.559, 6.758, 7.598], [1.672, 5.474, 9.416], [2.718, 1.412, 12.606], [2.836, 3.386, 5.627], [2.194, 7.564, 6.814], [1.166, 8.238, 9.771], [7.838, 1.337, 8.404], [1.374, 3.822, 9.324], [8.513, 6.064, 9.95], [4.456, 1.588, 6.397], [9.18, 8.68, 10.133], [4.928, 6.968, 12.328], [8.368, 1.324, 12.467], [5.237, 5.214, 9.773], [4.458, 9.811, 9.61], [3.482, 0.221, 10.505], [5.426, 4.064, 10.949], [0.028, 6.51, 5.666], [9.997, 1.448, 12.728], [10.154, 7.907, 7.819], [9.027, 7.226, 10.956], [5.563, 3.87, 5.392], [4.366, 4.037, 7.691], [2.67, 2.963, 12.009], [4.326, 9.26, 6.446], [7.028, 4.199, 6.094], [9.061, 4.764, 9.164], [5.949, 0.33, 15.539], [3.38, 8.829, 8.81], [7.637, 2.713, 6.302], [5.628, 9.262, 10.688], [5.136, 0.434, 12.583], [1.472, 2.885, 6.363], [2.639, 6.835, 11.376], [8.023, 7.35, 12.231], [6.216, 9.781, 12.18], [0.607, 7.782, 6.496], [1.364, 6.766, 10.432], [0.201, 0.11, 6.617], [0.075, 9.989, 15.104], [4.111, 3.696, 11.843], [9.95, 3.57, 14.915], [6.443, 4.77, 12.049], [6.219, 8.788, 13.536], [1.792, 2.91, 7.954], [9.182, 0.542, 6.306], [3.4, 7.494, 12.62], [7.438, 2.324, 9.669], [9.522, 5.233, 7.716], [5.92, 2.657, 10.234], [2.086, 3.001, 10.503], [10.381, 8.952, 9.052], [7.81, 1.194, 6.802], [5.103, 0.162, 6.839], [3.623, 8.076, 7.385], [10.288, 3.834, 9.686], [8.276, 1.941, 10.965], [5.194, 0.178, 8.446], [0.514, 9.245, 5.782], [6.644, 5.122, 7.389], [0.252, 3.848, 5.89], [9.777, 5.136, 6.128], [3.598, 0.158, 12.118], [1.65, 3.546, 13.119], [8.309, 4.967, 5.406], [8.404, 6.692, 17.525], [5.464, 8.519, 21.783], [5.465, 5.8, 21.598], [1.967, 7.054, 23.18], [1.966, 5.801, 21.598], [7.203, 9.888, 19.888], [8.922, 5.91, 19.343], [5.462, 1.799, 23.172], [5.323, 2.085, 17.907], [3.712, 0.506, 23.536], [3.721, 1.922, 19.862], [7.213, 9.637, 22.069], [0.214, 4.392, 22.086], [1.961, 3.274, 21.79], [3.725, 8.669, 18.169], [7.21, 2.946, 23.606], [8.961, 1.799, 23.174], [8.963, 3.277, 21.793], [8.234, 1.642, 17.442], [3.705, 3.332, 18.446], [0.015, 1.972, 19.466], [7.213, 8.201, 23.602], [1.957, 0.55, 21.585], [8.968, 5.805, 21.605], [8.96, 0.552, 21.586], [1.966, 8.521, 21.782], [6.92, 8.305, 16.046], [0.211, 2.946, 23.608], [5.462, 0.548, 21.584], [2.046, 9.91, 18.155], [3.713, 4.389, 22.079], [1.951, 0.833, 19.516], [0.288, 4.678, 19.962], [5.481, 5.957, 19.453], [3.715, 8.202, 23.601], [1.965, 6.144, 19.432], [7.03, 3.207, 18.053], [9.34, 5.212, 15.836], [7.256, 7.143, 19.746], [3.711, 4.67, 19.989], [5.464, 7.053, 23.181], [5.593, 7.087, 17.722], [0.097, 7.207, 19.383], [7.186, 1.92, 19.731], [7.21, 0.504, 23.541], [3.717, 5.757, 23.553], [3.765, 7.167, 19.585], [5.568, 6.064, 14.728], [0.418, 9.122, 16.487], [3.714, 9.637, 22.065], [7.29, 4.588, 19.704], [7.352, 4.5, 16.415], [7.215, 5.758, 23.559], [3.283, 9.144, 12.626], [8.965, 8.524, 21.791], [0.262, 9.96, 19.898], [8.807, 0.716, 19.319], [5.464, 3.273, 21.787], [0.222, 5.758, 23.562], [1.96, 1.799, 23.173], [9.519, 4.316, 17.817], [5.475, 0.703, 19.478], [7.239, 8.471, 18.19], [5.522, 9.697, 18.031], [0.215, 9.639, 22.067], [0.209, 0.504, 23.542], [8.967, 7.056, 23.187], [1.784, 7.701, 15.492], [7.213, 4.391, 22.084], [1.98, 2.261, 17.993], [3.711, 2.947, 23.602], [0.218, 8.202, 23.601], [5.287, 4.568, 17.981], [0.831, 8.909, 14.16], [8.976, 10.014, 14.905], [2.014, 4.678, 18.068], [8.058, 6.388, 14.73], [9.047, 9.47, 18.16], [0.42, 2.399, 13.949], [6.422, 6.299, 13.021], [5.464, 9.246, 15.338], [1.986, 7.473, 17.77], [0.401, 8.823, 18.334], [3.758, 9.912, 19.925], [2.859, 6.965, 14.02], [0.515, 3.497, 18.506], [7.668, 1.931, 13.74], [7.795, 1.072, 15.462], [3.734, 8.724, 16.071], [7.75, 10.291, 12.162], [6.589, 6.218, 16.148], [0.716, 0.986, 15.129], [0.47, 6.258, 15.745], [8.192, 8.378, 14.138]]}, "structure_after_r2SCAN": {"cell_angstrom": [10.5, 10.5, 29.0], "elements": "Si O O Si O O O O O O O O O O Si O O O O Si O Si O Si O O O Si O O Si O Si Si O O O O O Si O O Si Si Si Si Si O O O O O O Si Si O O O Si Si Si Si O O O O O O Si Si O O O O O Hf O O Hf Hf O O O Hf Hf O Hf O Hf O O Hf O O O O O O O O O O Hf Hf O Hf O Hf Hf Hf O O Hf O O O O O O O O Hf O O O O O O Hf O O Hf O Hf Hf O Hf O Hf Hf Hf O O O O O O O O O Ti Ti Ti O Ti O O Ti O Mg O O Ti O O Mg", "tags": "0110000011001011011111110101001001100110111010111110011011000011000001101222211212122212221112222212212111211111211122111211212112221111222121221111111111111111111111", "positions_angstrom": [[5.218, 5.362, 8.157], [0.074, 6.643, 11.342], [7.842, 3.789, 9.114], [4.324, 3.213, 6.268], [1.137, 1.319, 6.084], [6.629, 0.207, 6.287], [0.399, 10.289, 8.238], [4.559, 6.758, 7.598], [1.698, 5.48, 9.394], [2.813, 1.418, 12.592], [2.836, 3.386, 5.627], [2.194, 7.564, 6.814], [1.177, 8.248, 9.75], [7.838, 1.337, 8.404], [1.409, 3.828, 9.314], [8.563, 6.059, 9.939], [4.456, 1.588, 6.397], [9.194, 8.684, 10.132], [5.058, 6.945, 12.183], [8.497, 1.327, 12.362], [5.258, 5.202, 9.77], [4.466, 9.801, 9.583], [3.499, 0.207, 10.489], [5.485, 4.043, 10.916], [0.028, 6.51, 5.666], [10.136, 1.391, 12.583], [10.154, 7.907, 7.819], [9.096, 7.218, 10.919], [5.563, 3.87, 5.392], [4.366, 4.037, 7.691], [2.758, 2.963, 11.973], [4.326, 9.26, 6.446], [7.028, 4.199, 6.094], [9.096, 4.75, 9.161], [6.079, 0.397, 15.328], [3.38, 8.829, 8.81], [7.637, 2.713, 6.302], [5.675, 9.262, 10.618], [5.238, 0.492, 12.474], [1.472, 2.885, 6.363], [2.726, 6.888, 11.284], [8.078, 7.349, 12.17], [6.293, 9.818, 12.067], [0.607, 7.782, 6.496], [1.412, 6.781, 10.396], [0.201, 0.11, 6.617], [0.205, 9.991, 14.89], [4.196, 3.694, 11.847], [10.044, 3.553, 14.782], [6.566, 4.71, 11.977], [6.278, 8.813, 13.396], [1.792, 2.91, 7.954], [9.182, 0.542, 6.306], [3.549, 7.485, 12.513], [7.467, 2.335, 9.639], [9.522, 5.233, 7.716], [5.95, 2.632, 10.209], [2.164, 3.019, 10.476], [10.381, 8.952, 9.052], [7.81, 1.194, 6.802], [5.103, 0.162, 6.839], [3.623, 8.076, 7.385], [10.326, 3.831, 9.691], [8.364, 1.979, 10.895], [5.194, 0.178, 8.446], [0.514, 9.245, 5.782], [6.644, 5.122, 7.389], [0.252, 3.848, 5.89], [9.777, 5.136, 6.128], [3.69, 0.165, 12.086], [1.735, 3.562, 13.068], [8.309, 4.967, 5.406], [8.535, 6.735, 17.283], [5.641, 8.588, 21.512], [5.642, 5.868, 21.327], [2.144, 7.123, 22.909], [2.143, 5.869, 21.327], [7.36, 9.952, 19.624], [9.083, 5.966, 19.09], [5.639, 1.868, 22.901], [5.507, 2.149, 17.65], [3.889, 0.574, 23.265], [3.885, 1.991, 19.572], [7.39, 9.705, 21.798], [0.391, 4.46, 21.815], [2.138, 3.343, 21.519], [3.885, 8.714, 17.935], [7.388, 3.015, 23.335], [9.138, 1.868, 22.903], [9.141, 3.346, 21.522], [8.403, 1.682, 17.22], [3.872, 3.387, 18.148], [0.186, 2.03, 19.198], [7.39, 8.269, 23.331], [2.134, 0.619, 21.314], [9.145, 5.874, 21.333], [9.138, 0.621, 21.314], [2.143, 8.59, 21.511], [7.051, 8.342, 15.826], [0.388, 3.014, 23.336], [5.639, 0.617, 21.313], [2.193, 9.953, 17.899], [3.891, 4.458, 21.808], [2.116, 0.895, 19.239], [0.47, 4.727, 19.695], [5.638, 6.017, 19.204], [3.892, 8.271, 23.33], [2.137, 6.18, 19.169], [7.196, 3.259, 17.824], [9.457, 5.241, 15.604], [7.416, 7.206, 19.501], [3.873, 4.719, 19.707], [5.642, 7.121, 22.91], [5.719, 7.171, 17.51], [0.258, 7.248, 19.12], [7.358, 1.981, 19.498], [7.388, 0.573, 23.27], [3.894, 5.826, 23.282], [3.921, 7.223, 19.361], [5.638, 6.048, 14.589], [0.528, 9.106, 16.267], [3.892, 9.706, 21.794], [7.451, 4.648, 19.459], [7.5, 4.506, 16.194], [7.392, 5.826, 23.288], [3.458, 9.136, 12.61], [9.142, 8.592, 21.52], [0.427, 10.027, 19.648], [8.976, 0.771, 19.072], [5.641, 3.342, 21.516], [0.399, 5.827, 23.291], [2.138, 1.868, 22.902], [9.668, 4.39, 17.586], [5.64, 0.768, 19.208], [7.401, 8.527, 17.94], [5.678, 9.759, 17.773], [0.393, 9.708, 21.796], [0.386, 0.573, 23.271], [9.144, 7.124, 22.916], [1.922, 7.709, 15.29], [7.39, 4.46, 21.813], [2.145, 2.312, 17.723], [3.889, 3.015, 23.331], [0.396, 8.27, 23.329], [5.461, 4.653, 17.711], [0.99, 8.931, 13.948], [9.106, 10.014, 14.71], [2.173, 4.732, 17.788], [8.12, 6.384, 14.536], [9.205, 9.521, 17.935], [0.509, 2.38, 13.824], [6.536, 6.255, 12.9], [5.576, 9.312, 15.164], [2.162, 7.503, 17.53], [0.56, 8.868, 18.098], [3.922, 9.984, 19.658], [3.025, 6.897, 13.898], [0.68, 3.55, 18.231], [7.833, 1.996, 13.619], [7.942, 1.09, 15.291], [3.847, 8.79, 15.862], [7.831, 10.314, 12.069], [6.689, 6.211, 15.971], [0.836, 0.983, 15.009], [0.574, 6.298, 15.516], [8.232, 8.397, 14.009]]}, "run_times": ["melt and quench of 2 cells with the learned potential PET-MAD, 64 runs (166 atoms): 2,293 to 5,733 s each on 4 vCPUs (AMD EPYC, Intel Xeon).", "r²SCAN relaxation, 127 runs (166 atoms): 90 to 1,188 s each on 16 vCPUs (AMD EPYC, Intel Xeon).", "HSE06 single point, 4 runs (166 atoms): 429 to 590 s each on 16 vCPUs (AMD EPYC)."]}